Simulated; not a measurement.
{"formula": "Ti3NiIr2ZnAl2", "space_group": "Amm2", "property": "Mössbauer parameters", "of": {"nucleus": "193Ir"}, "method": {"name": "r²SCAN", "program": "dft", "known_error": "These runs use's own PAW data, which differ from the ground state's."}, "notes": ["Spin–orbit coupling is left out, which can move the gradients at and beside Ir. In our tests it moved some heavy elements' by next to nothing, and Bi's in Bi₂Se₃ by over half."], "values": {"sites": {"Ir": {"isomer_shift_mm_per_s": 1.55, "quadrupole_splitting_mm_per_s": 2.76, "Vzz_1e21_V_per_m2": 17.8, "asymmetry": 0.17, "Vzz_axis": "along a"}}}, "structure": {"cell": {"a": 2.977, "b": 12.3, "c": 7.16}, "sites": [["Ti", "2a", 0, 0, 0], ["Ti", "4d", 0, 0.1908, 0.4052], ["Ni", "2a", 0, 0, 0.6026], ["Ir", "4e", 0.5, 0.1702, 0.0983], ["Zn", "2b", 0.5, 0, 0.3308], ["Al", "4e", 0.5, 0.1313, 0.7367]], "relaxed_in": "r²SCAN", "starting_structure": "a calculated one from the Open Quantum Materials Database"}, "ground_state": {"method": "r²SCAN", "program": "dft", "energy_above_hull_meV_per_atom": 26, "magnetic_order": "none"}, "notes_on_the_results": {"notes": ["The parameters are for atoms at rest. Velocities are for the γ ray of 73 keV. The splitting has the sign of eQVzz, for the ground level's tabulated quadrupole moment Q of +751 mb (Stone, IAEA, INDC(NDS)-0833, 2021).", "By Löwdin's projections in the DFT code, Ir's d orbitals hold 8.03 electrons, and dxy + dx²−y² − (dxz + dyz)/2 − dz² is +0.10, with z along the axis of Vzz. These counts move charge from anions to cations, so they compare only between sites with like neighbours, and to about 0.03 electron. A positive imbalance makes Vzz more positive, but uneven p orbitals, which aren't counted, often outweigh it.", "The isomer shift is against Ir metal, from the density at the nucleus by a straight line that is fitted to the measured shifts of 7 sites. So few sites make the known error itself unsure, and five of them are complex ions, which we calculated in salts of our own choice."]}, "run_times": {"this_property": ["r²SCAN single point with electric field gradients (9 atoms, 3,072 k-points): 2.0 min on 4 vCPUs (Intel Xeon).", "r²SCAN single point with electric field gradients on a coarser k-mesh as a check (9 atoms, 1,428 k-points): 61 s on 4 vCPUs (Intel Xeon).", "r²SCAN single point (9 atoms, 660 k-points): 51 s on 4 vCPUs (AMD EPYC).", "Together these used 15 vCPU-minutes."]}}